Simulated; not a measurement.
{"material": "PdCoO₂ on SiGe(001)", "family": "metallic compounds on silicon and germanium", "design": {"semiconductor": "SiGe", "face": "(001)", "contact": "PdCoO2"}, "name": "PdCoO₂ on SiGe(001)", "semiconductor": "SiGe", "semiconductor_face": "(001)", "contact": "PdCoO2", "contact_structure": "delafossite", "contact_space_group": "R-3m", "spin": "none, so any magnetic order is left out", "terminating_element": null, "segregated_element": null, "method": "Periodic cells of alternating semiconductor and contact, each with two interfaces and its own orientation of the contact, which takes the strain. The learned potential PET-MAD chose each cell's endings and arrangement. Our DFT code then relaxed all but the semiconductor's middle in r²SCAN (PAW, 480 eV). A barrier joins r²SCAN's Fermi level to the bulk's HSE06 band edges through the electrostatic potential in that middle, with spin–orbit coupling in the valence edge. It and the interface energy are means of the cell's two interfaces. The interface energy is against the bulk semiconductor and the strained contact, whose strain energy is the learned potential's, at the chemical potentials given, which are in the middle of any range that is left free, and against the pure element for any added atoms. That with no reservoir has each cell at the potentials that favour it least, of those that the two crystals allow. A relaxation has settled once its forces are under 0.12 eV/Å and the next step promises under 0.03 eV, or once they are under 0.35 eV/Å and two steps have gained under 0.03 eV.", "check_against_measurements": {"summary": "This method failed its comparison with measurements on such contacts. Against published barriers of 12 compound contacts on Si and Ge, half of them sputtered nitrides and most with one reading, it was 0.30 eV off (root mean square). The difference between two contacts was 0.36 eV off, which is worse than the 0.26 eV of predicting none, and had the right sign in only 7 of 18 pairs that differ by 0.2 eV or more. Three of the nitrides, including the worst miss, had an amorphous layer at the interface, which the calculation lacks, but it fails without them too. SiGe and interface energies are unchecked. So these values are this method's, and aren't known to be a real contact's.", "properties": {}}, "notes": ["every interface is clean and at 0 K; the search lets the outer 3 to 4 Å of each crystal mix, which for a reactive metal can take up most or all of the contact, as that may be only 11 Å thick", "the search is short and can miss the lowest arrangement, and the barriers have no image lowering or band bending", "the k-mesh is shifted to leave out the zone's centre, so states at a band's very edge aren't sampled; a negative barrier means that the Fermi level lies in the band, and its size is rough", "VASP supplied the band edges' small steps from the k-mesh to the true extrema, and the spin–orbit shift", "SiGe is an ordered crystal, which stands for the alloy with equal parts"], "caution": "Some of these results are doubtful; see the notes after them.", "electron_barrier_eV": 0.3, "hole_barrier_eV": 0.73, "hse06_band_gap_eV": 1.03, "interface_energy_J_per_m2": -3.91, "interface_energy_with_no_reservoir_J_per_m2": -2.0, "values_are": "means over the cells", "cells_without_a_result": 0, "barrier_standard_error_eV": 0.27, "barrier_standard_error_is": "from the difference between a cell's two interfaces", "chemical_potentials_against_the_elements_eV": {"Si": 0.01, "Ge": 0.01, "Pd": -1.44, "Co": -1.44, "O": -0.71}, "cells": [{"contact_face": "(0001)", "contact_strains_percent": [-1.9, -5.6], "area_angstrom2": 76.9, "formula": "Co24Ge45O73Pd36Si52", "electron_barrier_eV": 0.37, "hole_barrier_eV": 0.66, "interface_energy_J_per_m2": -4.32, "rough_electron_barriers_at_the_semiconductors_upper_and_lower_faces_from_the_field_in_its_middle_eV": [0.96, -0.22], "k_mesh": [6, 2, 1], "largest_force_eV_per_angstrom": 0.097, "relaxation_settled": true, "thickest_mixed_layer_angstrom": 3.0, "contact_atoms": 133, "contact_atoms_over_3.6_angstrom_from_the_semiconductors": 85, "structure_from_the_learned_potential": {"lattice_angstrom": [[3.921, 3.921, 0.0], [-11.762, 7.841, 0.0], [-2.715, 4.337, 43.947]], "species": ["Pd", "Pd", "Pd", "Pd", "Pd", "Pd", "Pd", "Pd", "Pd", "Pd", "Pd", "Pd", "O", "Si", "O", "Si", "O", "O", "Si", "Si", "O", "O", "Si", "Si", "O", "O", "O", "O", "O", "O", "Ge", "Ge", "Ge", "Ge", "Ge", "Si", "Si", "Si", "Si", "Si", "Ge", "Ge", "Ge", "Ge", "Ge", "Si", "Si", "Si", "Si", "Si", "Ge", "Ge", "Ge", "Ge", "Ge", "Si", "Si", "Si", "Si", "Si", "Ge", "Ge", "Ge", "Ge", "Ge", "Si", "Si", "Si", "Si", "Si", "Ge", "Ge", "Ge", "Ge", "Ge", "Si", "Si", "Si", "Si", "Si", "Ge", "Ge", "Ge", "Ge", "Ge", "Si", "Si", "Si", "Si", "Si", "Ge", "Ge", "Ge", "Ge", "Ge", "Si", "Si", "Si", "Si", "Si", "Ge", "Ge", "Ge", "Ge", "Ge", "Si", "Si", "Si", "Si", "Ge", "Si", "O", "Ge", "Ge", "Ge", "Ge", "O", "O", "O", "O", "O", "O", "Si", "Si", "O", "Si", "O", "Si", "Si", "Si", "O", "O", "O", "O", "Pd", "Pd", "Pd", "Pd", "Pd", "Pd", "Pd", "Pd", "Pd", "Pd", "Pd", "Pd", "O", "O", "O", "O", "O", "O", "O", "O", "O", "O", "O", "O", "Co", "Co", "Co", "Co", "Co", "Co", "Co", "Co", "Co", "Co", "Co", "Co", "O", "O", "O", "O", "O", "O", "O", "O", "O", "O", "O", "O", "Pd", "Pd", "Pd", "Pd", "Pd", "Pd", "Pd", "Pd", "Pd", "Pd", "Pd", "Pd", "O", "O", "O", "O", "O", "O", "O", "O", "O", "O", "O", "O", "Co", "Co", "Co", "Co", "Co", "Co", "Co", "Co", "Co", "Co", "Co", "Co", "O", "O", "O", "O", "O", "O", "O", "O", "O", "O", "O", "O"], "cartesian_positions_angstrom": [[-7.276, 6.692, -15.244], [-9.886, 7.322, -15.181], [-1.389, 2.687, -15.124], [-5.319, 8.631, -15.185], [-4.659, 6.06, -15.205], [-2.702, 8.011, -15.188], [-2.027, 5.405, -15.083], [-7.951, 9.257, -14.987], [1.249, 2.123, -14.997], [-3.983, 3.494, -14.923], [0.538, 4.684, -14.902], [3.269, 4.052, -14.851], [-5.235, 8.544, -13.17], [-4.968, 5.227, -13.225], [-7.414, 6.76, -13.139], [-8.288, 8.204, -13.022], [-1.435, 2.69, -12.985], [-9.842, 7.499, -13.038], [-2.917, 3.527, -12.95], [-0.459, 4.136, -12.965], [-1.951, 4.973, -12.822], [-6.426, 4.431, -12.981], [-11.388, 8.135, -12.806], [-7.836, 5.25, -12.578], [0.768, 1.784, -12.163], [-4.408, 5.844, -11.865], [-3.685, 3.092, -11.579], [-8.011, 8.562, -11.465], [0.085, 4.138, -11.301], [-8.101, 11.344, -11.458], [0.192, 2.304, -10.54], [0.061, 5.784, -10.309], [-7.852, 9.94, -10.383], [-3.936, 9.06, -10.256], [-4.077, 6.52, -10.217], [-1.81, 1.964, -9.104], [-2.023, 5.902, -9.082], [-5.857, 9.752, -9.062], [1.998, 2.049, -8.978], [-5.973, 5.836, -8.941], [-1.95, 3.925, -7.703], [-9.797, 7.834, -7.696], [2.016, 3.984, -7.606], [-1.912, 7.798, -7.59], [-5.996, 7.838, -7.592], [0.041, 0.001, -6.241], [-3.947, 7.833, -6.266], [-7.905, 7.848, -6.214], [0.004, 3.944, -6.269], [-3.878, 3.906, -6.24], [0.0, 1.96, -4.852], [-7.841, 5.881, -4.852], [-7.841, 9.802, -4.852], [0.0, 5.881, -4.852], [-3.921, 5.881, -4.852], [-5.881, 9.802, -3.465], [-1.96, 5.881, -3.465], [-5.881, 5.881, -3.465], [1.96, 1.96, -3.465], [-1.96, 1.96, -3.465], [-9.802, 7.841, -2.079], [-5.881, 3.921, -2.079], [-5.881, 7.841, -2.079], [1.96, 3.921, -2.079], [-1.96, 3.921, -2.079], [-3.921, 7.841, -0.693], [0.0, 3.921, -0.693], [-3.921, 3.921, -0.693], [-7.841, 7.841, -0.693], [0.0, 0.0, -0.693], [-7.841, 5.881, 0.693], [0.0, 5.881, 0.693], [-3.921, 5.881, 0.693], [-7.841, 9.802, 0.693], [0.0, 1.96, 0.693], [-1.96, 5.881, 2.079], [1.96, 1.96, 2.079], [-1.96, 1.96, 2.079], [-5.881, 5.881, 2.079], [-5.881, 9.802, 2.079], [-5.881, 3.921, 3.465], [1.96, 3.921, 3.465], [-1.96, 3.921, 3.465], [-5.881, 7.841, 3.465], [-9.802, 7.841, 3.465], [0.0, 3.921, 4.852], [-7.841, 7.841, 4.852], [0.0, 0.0, 4.852], [-3.921, 3.921, 4.852], [-3.921, 7.841, 4.852], [-0.052, 5.884, 6.257], [-7.777, 9.786, 6.206], [-0.003, 1.954, 6.27], [-3.909, 5.892, 6.258], [-7.855, 5.884, 6.229], [-9.712, 9.727, 7.573], [-5.906, 5.949, 7.598], [-2.018, 1.993, 7.646], [-5.863, 9.757, 7.667], [-1.987, 5.894, 7.729], [2.041, 3.876, 8.885], [-5.969, 4.045, 8.995], [-9.686, 7.776, 9.037], [-5.933, 7.827, 9.104], [-2.122, 3.906, 9.125], [0.084, 0.418, 10.228], [-3.956, 7.792, 10.428], [-4.097, 4.028, 10.457], [-7.845, 7.833, 10.591], [0.751, 2.698, 10.667], [-0.938, 4.17, 11.242], [-7.903, 9.106, 11.613], [-3.306, 5.951, 11.732], [-8.848, 10.627, 11.765], [-7.64, 5.751, 11.849], [-0.706, 6.338, 12.119], [-1.75, 3.362, 12.473], [-6.053, 5.559, 12.654], [-8.193, 5.826, 13.653], [2.638, 2.953, 13.695], [0.613, 1.045, 13.773], [-6.128, 7.788, 13.791], [-1.485, 3.46, 14.083], [-3.2, 6.112, 14.123], [-6.675, 10.302, 14.206], [-6.292, 6.178, 14.212], [0.157, 3.625, 14.299], [-5.573, 9.127, 14.554], [1.218, 2.377, 14.573], [-7.754, 11.453, 14.604], [-2.182, 4.872, 14.642], [-2.667, 7.496, 14.726], [-4.7, 5.719, 14.754], [-2.052, 2.207, 14.874], [-7.088, 6.344, 16.446], [-5.205, 8.442, 16.687], [-7.802, 8.969, 16.697], [-9.728, 7.078, 16.709], [3.346, 3.747, 16.716], [1.358, 1.842, 16.725], [0.574, 4.333, 16.736], [-3.974, 3.028, 16.759], [-2.648, 7.614, 16.761], [-2.022, 4.984, 16.807], [-1.432, 2.341, 16.814], [-4.606, 5.695, 16.828], [-5.224, 8.271, 18.82], [-2.634, 7.647, 18.786], [-7.196, 6.326, 18.793], [-4.594, 5.679, 18.813], [-1.977, 5.018, 18.804], [0.642, 4.354, 18.799], [3.251, 3.707, 18.823], [-3.945, 3.057, 18.821], [-1.301, 2.391, 18.803], [1.303, 1.729, 18.826], [-7.838, 8.929, 18.813], [-9.792, 6.978, 18.816], [-8.694, 5.869, 19.798], [-6.107, 5.23, 19.798], [-6.739, 7.823, 19.796], [-4.134, 7.184, 19.814], [-1.531, 6.534, 19.799], [-2.83, 1.949, 19.789], [-0.209, 1.289, 19.81], [-3.489, 4.567, 19.805], [-0.866, 3.91, 19.791], [1.747, 3.251, 19.802], [-7.394, 10.442, 19.792], [-9.35, 8.48, 19.803], [-8.244, 7.377, 20.805], [-5.638, 6.725, 20.82], [-6.288, 9.339, 20.801], [-3.677, 8.685, 20.82], [-4.995, 4.116, 20.809], [-2.377, 3.46, 20.798], [0.231, 2.81, 20.799], [-3.028, 6.071, 20.817], [-0.422, 5.424, 20.796], [2.191, 4.77, 20.795], [-10.864, 8.029, 20.798], [-8.905, 9.997, 20.796], [-5.642, 6.725, 22.823], [-3.034, 6.074, 22.82], [-3.682, 8.683, 22.825], [-5.0, 4.115, 22.815], [-2.388, 3.466, 22.799], [0.23, 2.81, 22.786], [-8.911, 9.991, 22.775], [-0.429, 5.424, 22.8], [2.183, 4.774, 22.78], [-10.869, 8.031, 22.774], [-8.246, 7.372, 22.795], [-6.29, 9.333, 22.79], [-5.648, 6.728, 24.831], [-3.044, 6.083, 24.824], [-3.69, 8.683, 24.836], [-5.013, 4.123, 24.818], [-2.4, 3.477, 24.794], [0.225, 2.812, 24.776], [-8.917, 9.982, 24.758], [-0.444, 5.428, 24.799], [2.168, 4.783, 24.765], [-10.868, 8.033, 24.754], [-8.237, 7.36, 24.79], [-6.284, 9.321, 24.786], [-5.204, 8.232, 25.841], [-2.582, 7.589, 25.845], [-7.149, 6.273, 25.84], [-4.55, 5.613, 25.835], [-1.954, 4.976, 25.824], [0.671, 4.332, 25.782], [3.293, 3.668, 25.732], [-3.901, 3.017, 25.815], [-1.296, 2.36, 25.775], [1.329, 1.7, 25.762], [-7.803, 8.882, 25.772], [-9.763, 6.924, 25.76], [-8.677, 5.842, 26.822], [-6.041, 5.178, 26.851], [-6.727, 7.791, 26.831], [-4.096, 7.117, 26.835], [-1.476, 6.478, 26.815], [-2.787, 1.92, 26.78], [-0.189, 1.246, 26.757], [-3.459, 4.507, 26.833], [-0.837, 3.854, 26.781], [1.795, 3.212, 26.734], [-7.362, 10.426, 26.684], [-9.328, 8.434, 26.751]]}, "structure_relaxed_in_r2scan": {"lattice_angstrom": [[3.921, 3.921, 0.0], [-11.762, 7.841, 0.0], [-2.707, 4.347, 43.97]], "species": ["Pd", "Pd", "Pd", "Pd", "Pd", "Pd", "Pd", "Pd", "Pd", "Pd", "Pd", "Pd", "O", "Si", "O", "Si", "O", "O", "Si", "Si", "O", "O", "Si", "Si", "O", "O", "O", "O", "O", "O", "Ge", "Ge", "Ge", "Ge", "Ge", "Si", "Si", "Si", "Si", "Si", "Ge", "Ge", "Ge", "Ge", "Ge", "Si", "Si", "Si", "Si", "Si", "Ge", "Ge", "Ge", "Ge", "Ge", "Si", "Si", "Si", "Si", "Si", "Ge", "Ge", "Ge", "Ge", "Ge", "Si", "Si", "Si", "Si", "Si", "Ge", "Ge", "Ge", "Ge", "Ge", "Si", "Si", "Si", "Si", "Si", "Ge", "Ge", "Ge", "Ge", "Ge", "Si", "Si", "Si", "Si", "Si", "Ge", "Ge", "Ge", "Ge", "Ge", "Si", "Si", "Si", "Si", "Si", "Ge", "Ge", "Ge", "Ge", "Ge", "Si", "Si", "Si", "Si", "Ge", "Si", "O", "Ge", "Ge", "Ge", "Ge", "O", "O", "O", "O", "O", "O", "Si", "Si", "O", "Si", "O", "Si", "Si", "Si", "O", "O", "O", "O", "Pd", "Pd", "Pd", "Pd", "Pd", "Pd", "Pd", "Pd", "Pd", "Pd", "Pd", "Pd", "O", "O", "O", "O", "O", "O", "O", "O", "O", "O", "O", "O", "Co", "Co", "Co", "Co", "Co", "Co", "Co", "Co", "Co", "Co", "Co", "Co", "O", "O", "O", "O", "O", "O", "O", "O", "O", "O", "O", "O", "Pd", "Pd", "Pd", "Pd", "Pd", "Pd", "Pd", "Pd", "Pd", "Pd", "Pd", "Pd", "O", "O", "O", "O", "O", "O", "O", "O", "O", "O", "O", "O", "Co", "Co", "Co", "Co", "Co", "Co", "Co", "Co", "Co", "Co", "Co", "Co", "O", "O", "O", "O", "O", "O", "O", "O", "O", "O", "O", "O"], "cartesian_positions_angstrom": [[-7.287, 6.69, -15.242], [-9.904, 7.33, -15.164], [-1.393, 2.678, -15.117], [-5.322, 8.629, -15.186], [-4.682, 6.057, -15.19], [-2.71, 8.015, -15.175], [-2.036, 5.411, -15.07], [-7.968, 9.239, -15.006], [1.247, 2.136, -14.944], [-3.987, 3.507, -14.881], [0.521, 4.684, -14.916], [3.269, 4.055, -14.854], [-5.235, 8.547, -13.166], [-4.939, 5.196, -13.223], [-7.432, 6.759, -13.145], [-8.298, 8.212, -13.022], [-1.412, 2.707, -12.977], [-9.853, 7.506, -13.028], [-2.892, 3.541, -12.924], [-0.445, 4.154, -12.96], [-1.937, 4.976, -12.767], [-6.42, 4.428, -12.963], [-11.413, 8.127, -12.804], [-7.827, 5.246, -12.592], [0.754, 1.759, -12.107], [-4.419, 5.822, -11.838], [-3.654, 3.06, -11.563], [-8.008, 8.536, -11.456], [0.083, 4.124, -11.278], [-8.098, 11.338, -11.43], [0.197, 2.304, -10.511], [0.067, 5.769, -10.29], [-7.856, 9.923, -10.381], [-3.935, 9.078, -10.263], [-4.077, 6.524, -10.226], [-1.812, 1.952, -9.089], [-2.022, 5.904, -9.091], [-5.86, 9.754, -9.061], [2.008, 2.045, -8.963], [-5.971, 5.845, -8.944], [-1.949, 3.931, -7.697], [-9.8, 7.829, -7.683], [2.022, 3.976, -7.589], [-1.915, 7.806, -7.595], [-5.996, 7.839, -7.595], [0.045, -0.001, -6.23], [-3.948, 7.831, -6.265], [-7.897, 7.849, -6.208], [0.004, 3.943, -6.264], [-3.885, 3.907, -6.233], [0.0, 1.96, -4.852], [-7.841, 5.881, -4.852], [-7.841, 9.802, -4.852], [0.0, 5.881, -4.852], [-3.921, 5.881, -4.852], [-5.881, 9.802, -3.465], [-1.96, 5.881, -3.465], [-5.881, 5.881, -3.465], [1.96, 1.96, -3.465], [-1.96, 1.96, -3.465], [-9.802, 7.841, -2.079], [-5.881, 3.921, -2.079], [-5.881, 7.841, -2.079], [1.96, 3.921, -2.079], [-1.96, 3.921, -2.079], [-3.921, 7.841, -0.693], [0.0, 3.921, -0.693], [-3.921, 3.921, -0.693], [-7.841, 7.841, -0.693], [0.0, 0.0, -0.693], [-7.841, 5.881, 0.693], [0.0, 5.881, 0.693], [-3.921, 5.881, 0.693], [-7.841, 9.802, 0.693], [0.0, 1.96, 0.693], [-1.96, 5.881, 2.079], [1.96, 1.96, 2.079], [-1.96, 1.96, 2.079], [-5.881, 5.881, 2.079], [-5.881, 9.802, 2.079], [-5.881, 3.921, 3.465], [1.96, 3.921, 3.465], [-1.96, 3.921, 3.465], [-5.881, 7.841, 3.465], [-9.802, 7.841, 3.465], [0.0, 3.921, 4.852], [-7.841, 7.841, 4.852], [0.0, 0.0, 4.852], [-3.921, 3.921, 4.852], [-3.921, 7.841, 4.852], [-0.044, 5.89, 6.254], [-7.775, 9.785, 6.199], [-0.005, 1.952, 6.277], [-3.898, 5.892, 6.262], [-7.846, 5.883, 6.22], [-9.702, 9.734, 7.559], [-5.902, 5.924, 7.59], [-2.023, 2.003, 7.655], [-5.851, 9.75, 7.646], [-1.972, 5.896, 7.729], [2.032, 3.87, 8.876], [-5.943, 4.046, 9.014], [-9.68, 7.772, 9.017], [-5.922, 7.814, 9.077], [-2.09, 3.915, 9.127], [0.087, 0.425, 10.195], [-3.954, 7.781, 10.416], [-4.061, 4.042, 10.454], [-7.828, 7.82, 10.559], [0.738, 2.706, 10.655], [-0.892, 4.213, 11.241], [-7.871, 9.09, 11.588], [-3.248, 5.974, 11.722], [-8.83, 10.596, 11.694], [-7.63, 5.754, 11.806], [-0.702, 6.368, 12.104], [-1.708, 3.399, 12.471], [-6.069, 5.535, 12.644], [-8.221, 5.836, 13.599], [2.634, 2.933, 13.633], [0.597, 1.04, 13.711], [-6.144, 7.785, 13.741], [-1.466, 3.489, 14.072], [-3.222, 6.114, 14.082], [-6.684, 10.305, 14.21], [-6.309, 6.175, 14.183], [0.177, 3.627, 14.321], [-5.572, 9.11, 14.509], [1.227, 2.348, 14.529], [-7.786, 11.46, 14.557], [-2.192, 4.88, 14.649], [-2.693, 7.486, 14.728], [-4.714, 5.714, 14.737], [-2.027, 2.229, 14.867], [-7.086, 6.338, 16.439], [-5.216, 8.466, 16.651], [-7.798, 8.977, 16.689], [-9.726, 7.076, 16.688], [3.362, 3.749, 16.684], [1.374, 1.843, 16.689], [0.567, 4.314, 16.711], [-3.991, 3.021, 16.732], [-2.671, 7.605, 16.742], [-2.04, 4.977, 16.785], [-1.452, 2.331, 16.793], [-4.627, 5.694, 16.79], [-5.234, 8.275, 18.806], [-2.64, 7.646, 18.772], [-7.206, 6.331, 18.781], [-4.599, 5.678, 18.788], [-1.982, 5.018, 18.772], [0.638, 4.355, 18.767], [3.252, 3.707, 18.807], [-3.948, 3.058, 18.788], [-1.306, 2.386, 18.785], [1.3, 1.733, 18.809], [-7.843, 8.928, 18.8], [-9.798, 6.98, 18.801], [-8.7, 5.871, 19.793], [-6.112, 5.231, 19.792], [-6.746, 7.824, 19.793], [-4.143, 7.186, 19.804], [-1.533, 6.534, 19.782], [-2.835, 1.95, 19.775], [-0.212, 1.289, 19.802], [-3.492, 4.567, 19.788], [-0.872, 3.909, 19.776], [1.747, 3.252, 19.792], [-7.4, 10.443, 19.791], [-9.359, 8.483, 19.799], [-8.255, 7.381, 20.804], [-5.645, 6.725, 20.818], [-6.295, 9.341, 20.8], [-3.684, 8.688, 20.817], [-4.998, 4.115, 20.797], [-2.385, 3.461, 20.785], [0.226, 2.815, 20.791], [-3.032, 6.07, 20.803], [-0.428, 5.424, 20.782], [2.184, 4.773, 20.789], [-10.872, 8.03, 20.8], [-8.912, 10.0, 20.798], [-5.646, 6.727, 22.826], [-3.037, 6.075, 22.816], [-3.687, 8.687, 22.828], [-5.002, 4.116, 22.811], [-2.39, 3.466, 22.794], [0.226, 2.814, 22.787], [-8.915, 9.994, 22.784], [-0.431, 5.424, 22.796], [2.179, 4.776, 22.782], [-10.874, 8.036, 22.781], [-8.251, 7.376, 22.803], [-6.295, 9.336, 22.796], [-5.647, 6.73, 24.84], [-3.044, 6.083, 24.829], [-3.691, 8.688, 24.844], [-5.016, 4.125, 24.822], [-2.4, 3.476, 24.798], [0.223, 2.815, 24.787], [-8.915, 9.982, 24.773], [-0.446, 5.428, 24.805], [2.166, 4.783, 24.776], [-10.869, 8.037, 24.767], [-8.235, 7.364, 24.808], [-6.282, 9.321, 24.8], [-5.203, 8.235, 25.853], [-2.581, 7.589, 25.853], [-7.147, 6.277, 25.853], [-4.55, 5.615, 25.846], [-1.955, 4.976, 25.833], [0.669, 4.335, 25.794], [3.294, 3.669, 25.749], [-3.905, 3.02, 25.819], [-1.3, 2.363, 25.788], [1.329, 1.703, 25.776], [-7.799, 8.885, 25.788], [-9.765, 6.927, 25.776], [-8.674, 5.844, 26.843], [-6.043, 5.178, 26.879], [-6.725, 7.794, 26.864], [-4.096, 7.118, 26.857], [-1.479, 6.477, 26.832], [-2.792, 1.925, 26.804], [-0.193, 1.251, 26.778], [-3.462, 4.509, 26.858], [-0.841, 3.857, 26.81], [1.791, 3.217, 26.758], [-7.362, 10.426, 26.711], [-9.331, 8.437, 26.778]]}}, {"contact_face": "(0001)", "contact_strains_percent": [3.8, -0.1], "area_angstrom2": 107.6, "formula": "Co30Ge64O92Pd45Si71", "electron_barrier_eV": 0.24, "hole_barrier_eV": 0.8, "interface_energy_J_per_m2": -3.44, "rough_electron_barriers_at_the_semiconductors_upper_and_lower_faces_from_the_field_in_its_middle_eV": [0.72, -0.25], "k_mesh": [4, 2, 1], "largest_force_eV_per_angstrom": 0.097, "relaxation_settled": true, "thickest_mixed_layer_angstrom": 4.1, "contact_atoms": 167, "contact_atoms_over_3.6_angstrom_from_the_semiconductors": 107, "structure_from_the_learned_potential": {"lattice_angstrom": [[3.921, 7.841, 0.0], [-11.762, 3.921, 0.0], [-4.048, 2.26, 43.326]], "species": ["Pd", "Pd", "Pd", "Pd", "Pd", "Pd", "Pd", "Pd", "Pd", "Pd", "Pd", "Pd", "Pd", "Pd", "Pd", "Si", "O", "Si", "Si", "Si", "O", "O", "Si", "Si", "O", "O", "O", "O", "Si", "O", "O", "O", "O", "O", "Si", "O", "O", "O", "Ge", "Ge", "Ge", "Ge", "O", "Ge", "Ge", "Ge", "Si", "Si", "Si", "Si", "Si", "Si", "Si", "Ge", "Ge", "Ge", "Ge", "Ge", "Ge", "Ge", "Si", "Si", "Si", "Si", "Si", "Si", "Si", "Ge", "Ge", "Ge", "Ge", "Ge", "Ge", "Ge", "Si", "Si", "Si", "Si", "Si", "Si", "Si", "Ge", "Ge", "Ge", "Ge", "Ge", "Ge", "Ge", "Si", "Si", "Si", "Si", "Si", "Si", "Si", "Ge", "Ge", "Ge", "Ge", "Ge", "Ge", "Ge", "Si", "Si", "Si", "Si", "Si", "Si", "Si", "Ge", "Ge", "Ge", "Ge", "Ge", "Ge", "Ge", "Si", "Si", "Si", "Si", "Si", "Si", "Si", "Ge", "Ge", "Ge", "Ge", "Ge", "Ge", "Ge", "Si", "Si", "Si", "Si", "Si", "Si", "Si", "Ge", "Ge", "Ge", "Ge", "Ge", "Ge", "Ge", "Si", "Si", "Si", "Si", "Si", "Si", "Si", "O", "Ge", "Ge", "Ge", "Ge", "Ge", "Ge", "Ge", "O", "O", "O", "O", "O", "O", "Si", "Si", "O", "Si", "Si", "O", "O", "O", "O", "O", "Si", "O", "Si", "O", "O", "Si", "Ge", "Pd", "Pd", "Pd", "Pd", "Pd", "Pd", "Pd", "Pd", "Pd", "Pd", "Pd", "Pd", "Pd", "Pd", "Pd", "O", "O", "O", "O", "O", "O", "O", "O", "O", "O", "O", "O", "O", "O", "O", "Co", "Co", "Co", "Co", "Co", "Co", "Co", "Co", "Co", "Co", "Co", "Co", "Co", "Co", "Co", "O", "O", "O", "O", "O", "O", "O", "O", "O", "O", "O", "O", "O", "O", "O", "Pd", "Pd", "Pd", "Pd", "Pd", "Pd", "Pd", "Pd", "Pd", "Pd", "Pd", "Pd", "Pd", "Pd", "Pd", "O", "O", "O", "O", "O", "O", "O", "O", "O", "O", "O", "O", "O", "O", "O", "Co", "Co", "Co", "Co", "Co", "Co", "Co", "Co", "Co", "Co", "Co", "Co", "Co", "Co", "Co", "O", "O", "O", "O", "O", "O", "O", "O", "O", "O", "O", "O", "O", "O", "O"], "cartesian_positions_angstrom": [[-3.597, 5.295, -15.038], [-5.146, 7.699, -14.959], [-6.428, 5.087, -14.923], [-2.347, 7.917, -14.877], [2.15, 6.01, -14.859], [-4.867, 2.704, -14.845], [-2.038, 2.988, -14.866], [-6.776, 10.005, -14.8], [0.763, 3.345, -14.837], [-9.36, 4.782, -14.784], [-3.829, 10.306, -14.771], [0.431, 8.17, -14.815], [-0.404, 0.611, -14.8], [-0.69, 5.636, -14.761], [-8.111, 7.394, -14.653], [-9.756, 6.359, -13.13], [-3.66, 5.286, -13.021], [-7.973, 4.3, -13.024], [-0.311, 4.116, -12.944], [-6.743, 7.004, -12.9], [-2.456, 7.75, -12.822], [-5.135, 7.522, -12.853], [0.426, 7.034, -12.863], [3.521, 7.542, -12.765], [2.062, 6.687, -12.685], [-6.586, 5.302, -12.732], [-7.142, 10.205, -12.512], [-1.764, 3.562, -12.349], [-3.686, 6.878, -12.358], [-7.805, 2.883, -12.206], [-8.903, 5.358, -11.917], [-0.091, 5.551, -11.976], [-4.168, 2.697, -12.032], [0.762, 3.027, -11.946], [-3.284, 4.07, -11.951], [-7.226, 7.609, -11.434], [-0.276, 0.49, -11.324], [0.068, 7.788, -11.253], [-7.191, 9.327, -10.928], [-3.962, 1.682, -10.524], [0.115, 1.972, -10.435], [-7.742, 2.837, -10.356], [-8.834, 9.459, -10.283], [-3.843, 5.735, -10.291], [-0.093, 6.168, -10.17], [-7.933, 5.318, -10.112], [-5.691, 9.806, -9.129], [-1.956, 2.053, -9.164], [-1.955, 9.842, -9.11], [1.958, 5.847, -9.03], [-5.847, 5.831, -9.044], [-9.837, 5.828, -8.856], [-2.042, 5.965, -8.872], [2.001, 7.895, -7.734], [-5.84, 7.838, -7.72], [-1.951, 3.923, -7.624], [-9.886, 3.827, -7.587], [-5.836, 3.908, -7.619], [1.948, 3.936, -7.586], [-1.988, 7.951, -7.598], [-0.056, -0.007, -6.225], [-0.004, 3.913, -6.22], [-7.849, 3.898, -6.263], [-7.804, 7.854, -6.273], [0.035, 7.868, -6.286], [-3.905, 3.916, -6.226], [-3.943, 7.857, -6.237], [0.0, 1.96, -4.852], [0.0, 5.881, -4.852], [-7.841, 5.881, -4.852], [-7.841, 9.802, -4.852], [-3.921, 1.96, -4.852], [-3.921, 5.881, -4.852], [-3.921, 9.802, -4.852], [-5.881, 9.802, -3.465], [-9.802, 5.881, -3.465], [-5.881, 1.96, -3.465], [-5.881, 5.881, -3.465], [1.96, 5.881, -3.465], [-1.96, 1.96, -3.465], [-1.96, 5.881, -3.465], [-9.802, 3.921, -2.079], [1.96, 3.921, -2.079], [-5.881, 3.921, -2.079], [-5.881, 7.841, -2.079], [1.96, 7.841, -2.079], [-1.96, 3.921, -2.079], [-1.96, 7.841, -2.079], [-3.921, 7.841, -0.693], [-7.841, 3.921, -0.693], [0.0, 7.841, -0.693], [-3.921, 3.921, -0.693], [-7.841, 7.841, -0.693], [0.0, 0.0, -0.693], [0.0, 3.921, -0.693], [-3.921, 9.802, 0.693], [-7.841, 5.881, 0.693], [-3.921, 1.96, 0.693], [-3.921, 5.881, 0.693], [-7.841, 9.802, 0.693], [0.0, 1.96, 0.693], [0.0, 5.881, 0.693], [-1.96, 5.881, 2.079], [-5.881, 1.96, 2.079], [1.96, 5.881, 2.079], [-1.96, 1.96, 2.079], [-5.881, 5.881, 2.079], [-5.881, 9.802, 2.079], [-9.802, 5.881, 2.079], [-1.96, 7.841, 3.465], [-5.881, 3.921, 3.465], [1.96, 7.841, 3.465], [-1.96, 3.921, 3.465], [-5.881, 7.841, 3.465], [-9.802, 3.921, 3.465], [1.96, 3.921, 3.465], [0.0, 3.921, 4.852], [0.0, 7.841, 4.852], [-7.841, 7.841, 4.852], [0.0, 0.0, 4.852], [-3.921, 3.921, 4.852], [-3.921, 7.841, 4.852], [-7.841, 3.921, 4.852], [-0.075, 5.882, 6.197], [-3.972, 1.966, 6.266], [-7.824, 9.796, 6.236], [-0.023, 1.955, 6.228], [-3.914, 5.896, 6.268], [-3.856, 9.793, 6.264], [-7.782, 5.873, 6.248], [1.89, 5.838, 7.499], [-9.782, 5.834, 7.549], [-2.002, 1.978, 7.61], [-5.822, 9.774, 7.611], [-1.97, 5.965, 7.686], [-5.838, 5.887, 7.719], [-5.876, 1.966, 7.8], [1.844, 7.771, 8.847], [1.913, 3.874, 8.859], [-9.737, 3.904, 8.957], [-1.962, 3.968, 8.986], [-5.847, 7.879, 9.09], [-5.825, 3.969, 9.217], [-1.958, 7.843, 9.267], [-7.907, 11.448, 10.06], [-7.944, 8.182, 10.228], [0.021, 3.685, 10.304], [-7.904, 4.13, 10.534], [0.134, 7.687, 10.563], [-3.766, 3.89, 10.588], [-4.002, 7.952, 10.674], [-8.001, 9.84, 10.65], [-0.429, 1.581, 11.454], [-2.878, 1.871, 11.704], [0.473, 5.553, 11.718], [-3.634, 10.031, 11.761], [-8.208, 6.29, 11.898], [-3.907, 5.892, 12.094], [-8.82, 9.57, 12.741], [-2.38, 6.492, 12.827], [-9.679, 6.347, 13.012], [-7.051, 10.049, 13.011], [-6.998, 6.592, 13.173], [-2.854, 2.367, 13.458], [2.265, 7.213, 13.493], [0.75, 1.611, 13.505], [-1.079, 5.86, 13.542], [-4.763, 5.379, 13.605], [-7.278, 2.632, 14.077], [-6.204, 5.723, 14.329], [-0.35, 7.056, 14.455], [-7.124, 4.266, 14.426], [-10.487, 4.28, 14.463], [-1.65, 4.615, 14.49], [-0.27, 2.448, 14.512], [-6.555, 10.43, 14.52], [-4.906, 10.04, 14.575], [-1.913, 2.934, 14.646], [-2.214, 9.574, 14.685], [1.253, 5.168, 14.785], [1.312, 6.875, 14.789], [-8.766, 8.13, 14.785], [-7.544, 9.52, 16.416], [-6.146, 6.726, 16.404], [2.239, 7.679, 16.638], [-2.808, 2.361, 16.616], [-4.519, 4.546, 16.577], [-8.952, 6.787, 16.627], [-3.331, 7.224, 16.626], [-0.511, 7.424, 16.686], [-7.394, 4.309, 16.641], [-1.692, 4.876, 16.689], [-10.322, 4.227, 16.682], [-0.066, 2.531, 16.708], [-1.993, 9.76, 16.678], [-4.804, 9.658, 16.685], [1.161, 5.105, 16.82], [-9.02, 6.679, 18.723], [-7.717, 9.319, 18.654], [1.184, 5.121, 18.766], [-1.696, 4.866, 18.693], [-10.322, 4.095, 18.686], [2.503, 7.76, 18.752], [-0.391, 7.484, 18.703], [-3.273, 7.208, 18.679], [-6.14, 6.971, 18.631], [-0.112, 2.515, 18.712], [-3.009, 2.228, 18.729], [-5.855, 1.985, 18.672], [-4.832, 9.556, 18.666], [-4.559, 4.586, 18.669], [-7.449, 4.345, 18.648], [-8.934, 5.034, 19.617], [-7.627, 7.653, 19.596], [1.264, 3.46, 19.661], [-1.63, 3.199, 19.633], [-6.332, 10.256, 19.595], [2.577, 6.088, 19.647], [-0.321, 5.822, 19.648], [-3.201, 5.554, 19.602], [-6.064, 5.306, 19.57], [-0.049, 0.853, 19.643], [0.996, 8.436, 19.657], [-1.891, 8.172, 19.618], [-4.771, 7.901, 19.585], [-4.497, 2.94, 19.62], [-7.371, 2.68, 19.593], [-8.861, 3.361, 20.537], [-7.545, 5.988, 20.529], [-10.415, 5.72, 20.578], [-1.544, 1.552, 20.586], [-6.253, 8.606, 20.524], [-9.111, 8.338, 20.569], [-0.25, 4.163, 20.579], [-3.123, 3.901, 20.553], [-6.008, 3.645, 20.527], [-7.803, 10.954, 20.566], [1.062, 6.769, 20.591], [-1.83, 6.514, 20.559], [-4.7, 6.247, 20.521], [-0.523, 9.127, 20.572], [-3.386, 8.87, 20.538], [-9.119, 8.339, 22.555], [-7.809, 10.957, 22.563], [1.064, 6.77, 22.582], [-1.805, 6.515, 22.559], [-10.422, 5.718, 22.568], [-1.541, 1.541, 22.578], [-0.507, 9.118, 22.57], [-3.373, 8.869, 22.539], [-6.248, 8.607, 22.524], [-0.236, 4.157, 22.571], [-3.114, 3.89, 22.547], [-5.996, 3.633, 22.527], [-8.862, 3.372, 22.538], [-4.68, 6.252, 22.521], [-7.548, 5.985, 22.525], [-9.13, 8.345, 24.546], [-7.816, 10.966, 24.563], [1.065, 6.774, 24.582], [-1.784, 6.516, 24.555], [-10.433, 5.718, 24.564], [-1.543, 1.536, 24.575], [-0.494, 9.111, 24.572], [-3.362, 8.87, 24.537], [-6.245, 8.611, 24.52], [-0.227, 4.151, 24.565], [-3.105, 3.883, 24.532], [-5.986, 3.627, 24.523], [-8.867, 3.385, 24.538], [-4.661, 6.256, 24.511], [-7.552, 5.988, 24.518], [-9.047, 6.671, 25.467], [-7.736, 9.299, 25.469], [1.13, 5.112, 25.503], [-1.732, 4.848, 25.477], [-10.355, 4.067, 25.506], [2.449, 7.733, 25.517], [-0.428, 7.458, 25.525], [-3.3, 7.206, 25.468], [-6.155, 6.943, 25.442], [-0.174, 2.49, 25.502], [-3.045, 2.24, 25.495], [-5.911, 1.987, 25.486], [-4.859, 9.561, 25.465], [-4.601, 4.589, 25.451], [-7.478, 4.328, 25.464], [-8.963, 5.015, 26.415], [-7.652, 7.626, 26.348], [1.227, 3.437, 26.409], [-1.679, 3.19, 26.404], [-6.351, 10.244, 26.435], [2.528, 6.068, 26.406], [-0.374, 5.8, 26.454], [-3.228, 5.54, 26.376], [-6.087, 5.278, 26.385], [-0.086, 0.836, 26.449], [0.957, 8.416, 26.474], [-1.928, 8.157, 26.438], [-4.798, 7.902, 26.368], [-4.535, 2.964, 26.392], [-7.408, 2.696, 26.386]]}, "structure_relaxed_in_r2scan": {"lattice_angstrom": [[3.921, 7.841, 0.0], [-11.762, 3.921, 0.0], [-4.046, 2.258, 43.332]], "species": ["Pd", "Pd", "Pd", "Pd", "Pd", "Pd", "Pd", "Pd", "Pd", "Pd", "Pd", "Pd", "Pd", "Pd", "Pd", "Si", "O", "Si", "Si", "Si", "O", "O", "Si", "Si", "O", "O", "O", "O", "Si", "O", "O", "O", "O", "O", "Si", "O", "O", "O", "Ge", "Ge", "Ge", "Ge", "O", "Ge", "Ge", "Ge", "Si", "Si", "Si", "Si", "Si", "Si", "Si", "Ge", "Ge", "Ge", "Ge", "Ge", "Ge", "Ge", "Si", "Si", "Si", "Si", "Si", "Si", "Si", "Ge", "Ge", "Ge", "Ge", "Ge", "Ge", "Ge", "Si", "Si", "Si", "Si", "Si", "Si", "Si", "Ge", "Ge", "Ge", "Ge", "Ge", "Ge", "Ge", "Si", "Si", "Si", "Si", "Si", "Si", "Si", "Ge", "Ge", "Ge", "Ge", "Ge", "Ge", "Ge", "Si", "Si", "Si", "Si", "Si", "Si", "Si", "Ge", "Ge", "Ge", "Ge", "Ge", "Ge", "Ge", "Si", "Si", "Si", "Si", "Si", "Si", "Si", "Ge", "Ge", "Ge", "Ge", "Ge", "Ge", "Ge", "Si", "Si", "Si", "Si", "Si", "Si", "Si", "Ge", "Ge", "Ge", "Ge", "Ge", "Ge", "Ge", "Si", "Si", "Si", "Si", "Si", "Si", "Si", "O", "Ge", "Ge", "Ge", "Ge", "Ge", "Ge", "Ge", "O", "O", "O", "O", "O", "O", "Si", "Si", "O", "Si", "Si", "O", "O", "O", "O", "O", "Si", "O", "Si", "O", "O", "Si", "Ge", "Pd", "Pd", "Pd", "Pd", "Pd", "Pd", "Pd", "Pd", "Pd", "Pd", "Pd", "Pd", "Pd", "Pd", "Pd", "O", "O", "O", "O", "O", "O", "O", "O", "O", "O", "O", "O", "O", "O", "O", "Co", "Co", "Co", "Co", "Co", "Co", "Co", "Co", "Co", "Co", "Co", "Co", "Co", "Co", "Co", "O", "O", "O", "O", "O", "O", "O", "O", "O", "O", "O", "O", "O", "O", "O", "Pd", "Pd", "Pd", "Pd", "Pd", "Pd", "Pd", "Pd", "Pd", "Pd", "Pd", "Pd", "Pd", "Pd", "Pd", "O", "O", "O", "O", "O", "O", "O", "O", "O", "O", "O", "O", "O", "O", "O", "Co", "Co", "Co", "Co", "Co", "Co", "Co", "Co", "Co", "Co", "Co", "Co", "Co", "Co", "Co", "O", "O", "O", "O", "O", "O", "O", "O", "O", "O", "O", "O", "O", "O", "O"], "cartesian_positions_angstrom": [[-3.577, 5.292, -15.035], [-5.12, 7.711, -14.956], [-6.41, 5.093, -14.914], [-2.338, 7.917, -14.876], [2.156, 6.047, -14.862], [-4.878, 2.702, -14.846], [-2.033, 2.975, -14.852], [-6.772, 9.989, -14.8], [0.758, 3.32, -14.795], [-9.358, 4.817, -14.777], [-3.838, 10.347, -14.731], [0.438, 8.198, -14.807], [-0.376, 0.61, -14.796], [-0.628, 5.643, -14.722], [-8.114, 7.383, -14.635], [-9.772, 6.354, -13.09], [-3.649, 5.271, -13.013], [-8.016, 4.265, -13.012], [-0.325, 4.137, -12.918], [-6.762, 6.979, -12.893], [-2.458, 7.756, -12.798], [-5.144, 7.483, -12.863], [0.423, 6.999, -12.895], [3.521, 7.535, -12.77], [2.076, 6.655, -12.696], [-6.618, 5.277, -12.73], [-7.14, 10.192, -12.507], [-1.735, 3.62, -12.148], [-3.688, 6.866, -12.386], [-7.832, 2.866, -12.15], [-8.924, 5.321, -11.876], [-0.048, 5.551, -11.903], [-4.171, 2.722, -11.958], [0.751, 3.021, -11.886], [-3.282, 4.086, -11.913], [-7.187, 7.595, -11.405], [-0.282, 0.453, -11.304], [0.091, 7.802, -11.236], [-7.184, 9.317, -10.936], [-3.957, 1.667, -10.491], [0.093, 1.945, -10.432], [-7.74, 2.824, -10.316], [-8.815, 9.447, -10.264], [-3.854, 5.778, -10.289], [-0.078, 6.204, -10.153], [-7.947, 5.286, -10.08], [-5.705, 9.81, -9.116], [-1.95, 2.043, -9.15], [-1.954, 9.823, -9.084], [1.96, 5.844, -9.033], [-5.856, 5.846, -9.043], [-9.856, 5.847, -8.869], [-2.04, 5.969, -8.876], [2.008, 7.885, -7.721], [-5.853, 7.842, -7.71], [-1.952, 3.928, -7.631], [-9.884, 3.846, -7.589], [-5.83, 3.913, -7.621], [1.935, 3.939, -7.581], [-1.991, 7.937, -7.577], [-0.045, -0.003, -6.21], [-0.014, 3.914, -6.219], [-7.844, 3.896, -6.264], [-7.816, 7.85, -6.266], [0.032, 7.86, -6.276], [-3.899, 3.92, -6.22], [-3.953, 7.854, -6.224], [0.0, 1.96, -4.852], [0.0, 5.881, -4.852], [-7.841, 5.881, -4.852], [-7.841, 9.802, -4.852], [-3.921, 1.96, -4.852], [-3.921, 5.881, -4.852], [-3.921, 9.802, -4.852], [-5.881, 9.802, -3.465], [-9.802, 5.881, -3.465], [-5.881, 1.96, -3.465], [-5.881, 5.881, -3.465], [1.96, 5.881, -3.465], [-1.96, 1.96, -3.465], [-1.96, 5.881, -3.465], [-9.802, 3.921, -2.079], [1.96, 3.921, -2.079], [-5.881, 3.921, -2.079], [-5.881, 7.841, -2.079], [1.96, 7.841, -2.079], [-1.96, 3.921, -2.079], [-1.96, 7.841, -2.079], [-3.921, 7.841, -0.693], [-7.841, 3.921, -0.693], [0.0, 7.841, -0.693], [-3.921, 3.921, -0.693], [-7.841, 7.841, -0.693], [0.0, 0.0, -0.693], [0.0, 3.921, -0.693], [-3.921, 9.802, 0.693], [-7.841, 5.881, 0.693], [-3.921, 1.96, 0.693], [-3.921, 5.881, 0.693], [-7.841, 9.802, 0.693], [0.0, 1.96, 0.693], [0.0, 5.881, 0.693], [-1.96, 5.881, 2.079], [-5.881, 1.96, 2.079], [1.96, 5.881, 2.079], [-1.96, 1.96, 2.079], [-5.881, 5.881, 2.079], [-5.881, 9.802, 2.079], [-9.802, 5.881, 2.079], [-1.96, 7.841, 3.465], [-5.881, 3.921, 3.465], [1.96, 7.841, 3.465], [-1.96, 3.921, 3.465], [-5.881, 7.841, 3.465], [-9.802, 3.921, 3.465], [1.96, 3.921, 3.465], [0.0, 3.921, 4.852], [0.0, 7.841, 4.852], [-7.841, 7.841, 4.852], [0.0, 0.0, 4.852], [-3.921, 3.921, 4.852], [-3.921, 7.841, 4.852], [-7.841, 3.921, 4.852], [-0.072, 5.881, 6.188], [-3.983, 1.965, 6.274], [-7.822, 9.798, 6.241], [-0.023, 1.953, 6.23], [-3.907, 5.898, 6.253], [-3.861, 9.792, 6.265], [-7.791, 5.874, 6.239], [1.885, 5.832, 7.49], [-9.785, 5.813, 7.551], [-2.003, 1.977, 7.607], [-5.822, 9.779, 7.619], [-1.961, 5.949, 7.672], [-5.836, 5.909, 7.676], [-5.891, 1.97, 7.813], [1.834, 7.769, 8.847], [1.896, 3.86, 8.848], [-9.724, 3.896, 8.988], [-1.977, 3.96, 8.99], [-5.835, 7.873, 9.094], [-5.862, 4.023, 9.176], [-1.997, 7.814, 9.261], [-7.909, 11.423, 10.039], [-7.956, 8.164, 10.194], [0.009, 3.645, 10.292], [-7.881, 4.063, 10.556], [0.106, 7.662, 10.554], [-3.814, 3.884, 10.557], [-4.008, 8.005, 10.704], [-8.039, 9.818, 10.635], [-0.457, 1.526, 11.454], [-2.916, 1.872, 11.656], [0.457, 5.515, 11.715], [-3.032, 10.017, 11.708], [-8.21, 6.275, 11.836], [-3.903, 5.9, 12.034], [-8.831, 9.549, 12.715], [-2.385, 6.478, 12.821], [-9.683, 6.313, 12.963], [-7.065, 10.072, 12.972], [-7.022, 6.582, 13.134], [-2.826, 2.414, 13.386], [2.229, 7.202, 13.412], [0.747, 1.609, 13.491], [-1.084, 5.865, 13.543], [-4.789, 5.376, 13.529], [-7.285, 2.633, 14.008], [-6.212, 5.724, 14.287], [-0.348, 7.055, 14.465], [-7.122, 4.271, 14.451], [-10.509, 4.275, 14.455], [-1.636, 4.622, 14.507], [-0.259, 2.464, 14.498], [-6.557, 10.42, 14.477], [-4.911, 10.052, 14.56], [-1.919, 2.934, 14.614], [-2.259, 9.587, 14.731], [1.297, 5.192, 14.796], [1.333, 6.899, 14.751], [-8.743, 8.111, 14.746], [-7.536, 9.509, 16.4], [-6.143, 6.704, 16.383], [2.191, 7.664, 16.64], [-2.76, 2.387, 16.611], [-4.513, 4.531, 16.559], [-8.959, 6.824, 16.625], [-3.328, 7.26, 16.608], [-0.535, 7.427, 16.672], [-7.394, 4.32, 16.62], [-1.701, 4.887, 16.679], [-10.361, 4.238, 16.651], [-0.056, 2.53, 16.691], [-2.023, 9.768, 16.687], [-4.826, 9.691, 16.653], [1.175, 5.112, 16.808], [-9.015, 6.692, 18.704], [-7.716, 9.325, 18.64], [1.183, 5.128, 18.754], [-1.705, 4.874, 18.672], [-10.324, 4.104, 18.658], [2.5, 7.767, 18.736], [-0.4, 7.49, 18.679], [-3.276, 7.213, 18.655], [-6.14, 6.973, 18.606], [-0.108, 2.521, 18.691], [-3.011, 2.236, 18.716], [-5.857, 1.993, 18.671], [-4.836, 9.567, 18.637], [-4.559, 4.597, 18.65], [-7.45, 4.358, 18.62], [-8.933, 5.047, 19.604], [-7.622, 7.66, 19.592], [1.268, 3.468, 19.653], [-1.632, 3.206, 19.626], [-6.333, 10.264, 19.586], [2.578, 6.096, 19.644], [-0.323, 5.829, 19.636], [-3.204, 5.563, 19.597], [-6.063, 5.316, 19.562], [-0.049, 0.858, 19.638], [0.996, 8.447, 19.654], [-1.892, 8.182, 19.612], [-4.772, 7.91, 19.574], [-4.497, 2.948, 19.619], [-7.372, 2.69, 19.581], [-8.862, 3.374, 20.524], [-7.543, 5.997, 20.526], [-10.413, 5.728, 20.569], [-1.544, 1.561, 20.584], [-6.249, 8.615, 20.522], [-9.106, 8.345, 20.567], [-0.25, 4.171, 20.571], [-3.122, 3.911, 20.552], [-6.008, 3.656, 20.522], [-7.8, 10.961, 20.563], [1.059, 6.777, 20.585], [-1.829, 6.524, 20.554], [-4.701, 6.259, 20.52], [-0.523, 9.133, 20.574], [-3.388, 8.88, 20.534], [-9.118, 8.351, 22.554], [-7.809, 10.963, 22.558], [1.058, 6.773, 22.577], [-1.803, 6.525, 22.556], [-10.42, 5.727, 22.559], [-1.54, 1.551, 22.574], [-0.508, 9.124, 22.57], [-3.371, 8.879, 22.537], [-6.248, 8.618, 22.523], [-0.234, 4.17, 22.565], [-3.109, 3.899, 22.542], [-5.996, 3.64, 22.522], [-8.86, 3.378, 22.529], [-4.681, 6.263, 22.518], [-7.548, 5.993, 22.521], [-9.128, 8.354, 24.546], [-7.814, 10.969, 24.556], [1.062, 6.775, 24.576], [-1.783, 6.524, 24.553], [-10.429, 5.721, 24.553], [-1.539, 1.541, 24.566], [-0.49, 9.116, 24.57], [-3.358, 8.877, 24.536], [-6.241, 8.619, 24.518], [-0.223, 4.162, 24.56], [-3.098, 3.89, 24.526], [-5.981, 3.63, 24.514], [-8.863, 3.385, 24.528], [-4.659, 6.264, 24.506], [-7.551, 5.99, 24.511], [-9.042, 6.675, 25.464], [-7.73, 9.307, 25.472], [1.134, 5.12, 25.506], [-1.728, 4.857, 25.476], [-10.349, 4.075, 25.497], [2.456, 7.741, 25.511], [-0.423, 7.461, 25.527], [-3.3, 7.21, 25.471], [-6.151, 6.951, 25.439], [-0.168, 2.492, 25.494], [-3.036, 2.25, 25.493], [-5.904, 1.996, 25.485], [-4.853, 9.565, 25.466], [-4.595, 4.596, 25.445], [-7.472, 4.33, 25.453], [-8.96, 5.022, 26.419], [-7.644, 7.626, 26.357], [1.235, 3.437, 26.423], [-1.669, 3.197, 26.41], [-6.343, 10.255, 26.442], [2.535, 6.081, 26.416], [-0.369, 5.809, 26.474], [-3.233, 5.549, 26.386], [-6.088, 5.284, 26.385], [-0.079, 0.846, 26.45], [0.966, 8.42, 26.487], [-1.919, 8.169, 26.456], [-4.795, 7.901, 26.391], [-4.524, 2.974, 26.41], [-7.403, 2.705, 26.399]]}}, {"contact_face": "(0001)", "contact_strains_percent": [1.8, -6.4], "area_angstrom2": 92.2, "formula": "Co28Ge54O85Pd42Si62", "electron_barrier_eV": 0.3, "hole_barrier_eV": 0.73, "interface_energy_J_per_m2": -3.96, "rough_electron_barriers_at_the_semiconductors_upper_and_lower_faces_from_the_field_in_its_middle_eV": [0.04, 0.57], "k_mesh": [6, 2, 1], "largest_force_eV_per_angstrom": 0.046, "relaxation_settled": true, "thickest_mixed_layer_angstrom": 3.5, "contact_atoms": 155, "contact_atoms_over_3.6_angstrom_from_the_semiconductors": 98, "structure_from_the_learned_potential": {"lattice_angstrom": [[3.921, 3.921, 0.0], [-11.762, 11.762, 0.0], [4.226, -0.88, 43.722]], "species": ["Pd", "Pd", "Pd", "Pd", "Pd", "Pd", "Pd", "Pd", "Pd", "Pd", "Pd", "Pd", "Pd", "Pd", "O", "O", "O", "Si", "Si", "O", "Si", "Si", "O", "O", "O", "O", "Si", "O", "Si", "O", "Si", "O", "O", "O", "O", "Ge", "Ge", "Ge", "Ge", "Ge", "Ge", "Si", "Si", "Si", "Si", "Si", "Si", "Ge", "Ge", "Ge", "Ge", "Ge", "Ge", "Si", "Si", "Si", "Si", "Si", "Si", "Ge", "Ge", "Ge", "Ge", "Ge", "Ge", "Si", "Si", "Si", "Si", "Si", "Si", "Ge", "Ge", "Ge", "Ge", "Ge", "Ge", "Si", "Si", "Si", "Si", "Si", "Si", "Ge", "Ge", "Ge", "Ge", "Ge", "Ge", "Si", "Si", "Si", "Si", "Si", "Si", "Ge", "Ge", "Ge", "Ge", "Ge", "Ge", "Si", "Si", "Si", "Si", "Si", "Si", "Ge", "Ge", "Ge", "Ge", "Ge", "Ge", "Si", "Si", "Si", "Si", "Si", "Si", "Ge", "Ge", "Ge", "Ge", "Ge", "Ge", "Si", "Si", "Si", "Si", "Si", "Si", "O", "Ge", "Ge", "Ge", "Ge", "Ge", "Ge", "O", "O", "O", "O", "O", "O", "O", "Si", "Si", "O", "Si", "O", "Si", "O", "O", "Si", "O", "O", "Si", "Si", "O", "Pd", "Pd", "Pd", "Pd", "Pd", "Pd", "Pd", "Pd", "Pd", "Pd", "Pd", "Pd", "Pd", "Pd", "O", "O", "O", "O", "O", "O", "O", "O", "O", "O", "O", "O", "O", "O", "Co", "Co", "Co", "Co", "Co", "Co", "Co", "Co", "Co", "Co", "Co", "Co", "Co", "Co", "O", "O", "O", "O", "O", "O", "O", "O", "O", "O", "O", "O", "O", "O", "Pd", "Pd", "Pd", "Pd", "Pd", "Pd", "Pd", "Pd", "Pd", "Pd", "Pd", "Pd", "Pd", "Pd", "O", "O", "O", "O", "O", "O", "O", "O", "O", "O", "O", "O", "O", "O", "Co", "Co", "Co", "Co", "Co", "Co", "Co", "Co", "Co", "Co", "Co", "Co", "Co", "Co", "O", "O", "O", "O", "O", "O", "O", "O", "O", "O", "O", "O", "O", "O"], "cartesian_positions_angstrom": [[-4.232, 9.276, -15.364], [-7.119, 12.832, -15.265], [-9.083, 10.921, -15.261], [-6.143, 7.292, -15.269], [-4.656, 12.05, -15.233], [-6.604, 10.086, -15.229], [-9.637, 13.713, -15.215], [1.671, 4.94, -15.255], [-1.675, 8.522, -15.217], [-2.986, 3.684, -15.182], [-1.052, 5.712, -15.178], [-3.575, 6.536, -15.19], [-0.328, 2.977, -15.135], [-11.57, 11.732, -15.11], [-4.863, 9.634, -13.474], [-6.709, 12.396, -13.338], [-6.59, 7.381, -13.312], [0.754, 2.981, -13.179], [2.101, 5.612, -13.17], [-9.098, 11.107, -13.102], [-10.636, 11.769, -13.061], [-3.004, 7.046, -13.082], [-2.471, 8.639, -13.011], [-10.048, 13.396, -12.934], [-2.903, 2.93, -12.877], [-1.516, 6.262, -12.87], [-3.453, 10.004, -12.8], [1.497, 4.237, -12.38], [-7.702, 11.654, -12.338], [-0.526, 2.358, -12.129], [-0.281, 6.725, -11.885], [-3.884, 6.814, -11.739], [-7.442, 15.174, -11.7], [-7.208, 10.313, -11.611], [-0.456, 8.083, -11.063], [-7.757, 13.6, -10.748], [-3.88, 10.527, -10.465], [-3.999, 5.752, -10.322], [-7.681, 9.219, -10.235], [-0.155, 2.683, -10.184], [-0.08, 5.203, -10.13], [-9.739, 13.791, -9.232], [-5.88, 13.673, -9.153], [-5.98, 6.019, -9.022], [-5.732, 9.823, -8.998], [-2.014, 5.794, -8.924], [1.872, 5.851, -8.914], [-9.792, 11.785, -7.807], [-2.009, 7.882, -7.698], [-5.904, 11.796, -7.636], [2.045, 3.857, -7.627], [-5.788, 7.891, -7.56], [-2.062, 3.886, -7.506], [-7.833, 7.861, -6.26], [-7.875, 11.77, -6.286], [-0.1, 7.841, -6.21], [-3.875, 7.841, -6.202], [0.074, -0.005, -6.269], [0.015, 3.906, -6.257], [-7.841, 9.802, -4.852], [-7.841, 13.722, -4.852], [-3.921, 5.881, -4.852], [-3.921, 9.802, -4.852], [0.0, 1.96, -4.852], [0.0, 5.881, -4.852], [-5.881, 5.881, -3.465], [-5.881, 9.802, -3.465], [1.96, 5.881, -3.465], [-1.96, 5.881, -3.465], [-9.802, 9.802, -3.465], [1.96, 1.96, -3.465], [-5.881, 7.841, -2.079], [-5.881, 11.762, -2.079], [-1.96, 3.921, -2.079], [-1.96, 7.841, -2.079], [-9.802, 11.762, -2.079], [1.96, 3.921, -2.079], [0.0, 7.841, -0.693], [-3.921, 7.841, -0.693], [0.0, 0.0, -0.693], [0.0, 3.921, -0.693], [-3.921, 11.762, -0.693], [-7.841, 11.762, -0.693], [-3.921, 5.881, 0.693], [-3.921, 9.802, 0.693], [0.0, 1.96, 0.693], [0.0, 5.881, 0.693], [-7.841, 9.802, 0.693], [-7.841, 13.722, 0.693], [1.96, 5.881, 2.079], [-1.96, 5.881, 2.079], [-9.802, 9.802, 2.079], [1.96, 1.96, 2.079], [-5.881, 5.881, 2.079], [-5.881, 9.802, 2.079], [-1.96, 3.921, 3.465], [-1.96, 7.841, 3.465], [-9.802, 11.762, 3.465], [1.96, 3.921, 3.465], [-5.881, 7.841, 3.465], [-5.881, 11.762, 3.465], [0.0, 0.0, 4.852], [0.0, 3.921, 4.852], [-3.921, 11.762, 4.852], [-7.841, 11.762, 4.852], [0.0, 7.841, 4.852], [-3.921, 7.841, 4.852], [0.002, 1.952, 6.278], [0.014, 5.851, 6.243], [-7.86, 9.814, 6.248], [-7.845, 13.73, 6.282], [-3.907, 5.87, 6.192], [-3.924, 9.823, 6.222], [-5.857, 5.927, 7.552], [-1.974, 5.743, 7.582], [-5.887, 9.895, 7.612], [1.95, 5.825, 7.681], [-9.795, 9.825, 7.696], [1.957, 1.987, 7.71], [-1.966, 7.786, 8.732], [-5.86, 7.93, 8.922], [-9.772, 11.784, 9.107], [-2.01, 3.822, 9.106], [-5.868, 11.796, 9.125], [1.906, 3.924, 9.173], [-3.818, 7.992, 10.156], [-0.2, 7.563, 10.263], [-7.735, 7.918, 10.393], [0.03, 0.051, 10.503], [-7.824, 11.836, 10.565], [-0.106, 3.759, 10.587], [-3.615, 6.744, 11.178], [-3.276, 9.855, 11.481], [-4.737, 5.435, 11.612], [-7.83, 9.825, 11.841], [-0.325, 5.769, 11.892], [-7.91, 13.84, 11.982], [0.193, 1.866, 12.042], [1.396, 5.966, 12.385], [1.973, 1.987, 12.727], [-9.364, 9.694, 12.803], [-6.483, 9.828, 12.978], [-4.073, 5.011, 13.239], [-1.061, 5.764, 13.548], [-2.762, 7.696, 13.59], [-1.564, 1.712, 13.635], [-3.344, 9.215, 13.689], [-7.721, 14.422, 13.729], [2.479, 2.558, 14.31], [1.914, 4.167, 14.306], [-5.644, 13.038, 14.363], [-4.688, 11.596, 14.396], [-6.062, 6.223, 14.418], [-5.993, 10.417, 14.436], [-6.991, 11.976, 14.401], [-4.708, 9.124, 14.548], [-1.959, 6.64, 14.592], [-4.629, 5.366, 14.714], [-1.456, 2.853, 14.741], [-9.154, 10.246, 16.304], [-9.614, 13.376, 16.333], [-3.36, 6.03, 16.399], [-0.83, 5.201, 16.384], [-7.581, 15.244, 16.377], [-1.36, 7.923, 16.432], [-6.615, 9.665, 16.479], [-2.738, 3.176, 16.484], [-7.197, 12.276, 16.498], [1.659, 4.304, 16.509], [-0.38, 2.394, 16.512], [-6.011, 6.726, 16.568], [-4.558, 11.548, 16.562], [-4.144, 8.784, 16.569], [-4.001, 8.732, 18.554], [-5.964, 6.795, 18.566], [-4.565, 11.54, 18.551], [-7.117, 12.376, 18.504], [-6.545, 9.565, 18.597], [-9.046, 10.433, 18.511], [-7.631, 15.191, 18.5], [1.61, 4.276, 18.509], [-9.607, 13.214, 18.497], [-0.311, 2.304, 18.512], [-2.893, 3.177, 18.513], [-1.478, 7.918, 18.551], [-0.907, 5.129, 18.527], [-3.433, 5.968, 18.54], [-4.435, 7.186, 19.53], [-2.477, 9.146, 19.529], [-5.014, 9.98, 19.534], [-7.544, 10.824, 19.518], [-6.973, 8.028, 19.55], [-5.579, 12.798, 19.493], [-8.092, 13.633, 19.479], [1.184, 2.706, 19.492], [-10.041, 11.669, 19.485], [3.142, 4.672, 19.481], [0.611, 5.522, 19.488], [-1.908, 6.356, 19.517], [-1.342, 3.562, 19.482], [-3.874, 4.403, 19.514], [-4.872, 5.635, 20.511], [-2.91, 7.595, 20.51], [-5.443, 8.431, 20.523], [-7.988, 9.273, 20.508], [-3.484, 10.38, 20.519], [-6.01, 11.235, 20.5], [-8.529, 12.09, 20.485], [0.732, 1.163, 20.48], [-6.567, 14.035, 20.474], [2.7, 3.126, 20.477], [0.181, 3.962, 20.475], [-2.337, 4.789, 20.482], [-1.777, 2.0, 20.47], [-0.375, 6.758, 20.488], [-3.488, 10.382, 22.508], [-5.448, 8.425, 22.51], [-7.974, 9.261, 22.497], [-6.569, 14.027, 22.472], [-6.01, 11.225, 22.495], [-8.528, 12.075, 22.476], [0.718, 1.152, 22.477], [-1.789, 1.984, 22.471], [2.682, 3.111, 22.475], [0.167, 3.945, 22.475], [-2.352, 4.784, 22.473], [-4.88, 5.63, 22.496], [-0.39, 6.744, 22.475], [-2.919, 7.588, 22.495], [-3.5, 10.387, 24.5], [-5.46, 8.422, 24.501], [-7.97, 9.251, 24.488], [-6.583, 14.02, 24.466], [-6.014, 11.223, 24.494], [-8.534, 12.066, 24.466], [0.698, 1.141, 24.474], [-1.79, 1.964, 24.472], [2.658, 3.096, 24.471], [0.159, 3.925, 24.475], [-2.367, 4.777, 24.462], [-4.894, 5.627, 24.487], [-0.402, 6.734, 24.462], [-2.934, 7.582, 24.485], [-3.933, 8.823, 25.477], [-5.895, 6.867, 25.482], [-4.496, 11.633, 25.486], [-7.022, 12.47, 25.473], [-6.463, 9.677, 25.483], [-8.975, 10.51, 25.45], [-7.582, 15.259, 25.453], [1.677, 4.339, 25.473], [-9.538, 13.304, 25.455], [-0.28, 2.378, 25.488], [-2.793, 3.206, 25.442], [-1.403, 7.978, 25.454], [-0.84, 5.178, 25.448], [-3.358, 6.02, 25.457], [-4.359, 7.262, 26.438], [-2.41, 9.218, 26.442], [-4.928, 10.063, 26.464], [-7.472, 10.917, 26.441], [-6.895, 8.127, 26.467], [-5.488, 12.886, 26.456], [-8.024, 13.714, 26.433], [1.239, 2.797, 26.467], [-9.98, 11.737, 26.392], [-0.722, 0.821, 26.473], [0.67, 5.578, 26.412], [-1.822, 6.42, 26.441], [-1.275, 3.632, 26.451], [-3.783, 4.443, 26.395]]}, "structure_relaxed_in_r2scan": {"lattice_angstrom": [[3.921, 3.921, 0.0], [-11.762, 11.762, 0.0], [4.321, -0.818, 43.682]], "species": ["Pd", "Pd", "Pd", "Pd", "Pd", "Pd", "Pd", "Pd", "Pd", "Pd", "Pd", "Pd", "Pd", "Pd", "O", "O", "O", "Si", "Si", "O", "Si", "Si", "O", "O", "O", "O", "Si", "O", "Si", "O", "Si", "O", "O", "O", "O", "Ge", "Ge", "Ge", "Ge", "Ge", "Ge", "Si", "Si", "Si", "Si", "Si", "Si", "Ge", "Ge", "Ge", "Ge", "Ge", "Ge", "Si", "Si", "Si", "Si", "Si", "Si", "Ge", "Ge", "Ge", "Ge", "Ge", "Ge", "Si", "Si", "Si", "Si", "Si", "Si", "Ge", "Ge", "Ge", "Ge", "Ge", "Ge", "Si", "Si", "Si", "Si", "Si", "Si", "Ge", "Ge", "Ge", "Ge", "Ge", "Ge", "Si", "Si", "Si", "Si", "Si", "Si", "Ge", "Ge", "Ge", "Ge", "Ge", "Ge", "Si", "Si", "Si", "Si", "Si", "Si", "Ge", "Ge", "Ge", "Ge", "Ge", "Ge", "Si", "Si", "Si", "Si", "Si", "Si", "Ge", "Ge", "Ge", "Ge", "Ge", "Ge", "Si", "Si", "Si", "Si", "Si", "Si", "O", "Ge", "Ge", "Ge", "Ge", "Ge", "Ge", "O", "O", "O", "O", "O", "O", "O", "Si", "Si", "O", "Si", "O", "Si", "O", "O", "Si", "O", "O", "Si", "Si", "O", "Pd", "Pd", "Pd", "Pd", "Pd", "Pd", "Pd", "Pd", "Pd", "Pd", "Pd", "Pd", "Pd", "Pd", "O", "O", "O", "O", "O", "O", "O", "O", "O", "O", "O", "O", "O", "O", "Co", "Co", "Co", "Co", "Co", "Co", "Co", "Co", "Co", "Co", "Co", "Co", "Co", "Co", "O", "O", "O", "O", "O", "O", "O", "O", "O", "O", "O", "O", "O", "O", "Pd", "Pd", "Pd", "Pd", "Pd", "Pd", "Pd", "Pd", "Pd", "Pd", "Pd", "Pd", "Pd", "Pd", "O", "O", "O", "O", "O", "O", "O", "O", "O", "O", "O", "O", "O", "O", "Co", "Co", "Co", "Co", "Co", "Co", "Co", "Co", "Co", "Co", "Co", "Co", "Co", "Co", "O", "O", "O", "O", "O", "O", "O", "O", "O", "O", "O", "O", "O", "O"], "cartesian_positions_angstrom": [[-4.336, 9.252, -15.303], [-7.204, 12.746, -15.218], [-9.186, 10.859, -15.196], [-6.234, 7.26, -15.217], [-4.767, 11.99, -15.165], [-6.714, 10.012, -15.17], [-9.766, 13.575, -15.172], [1.309, 4.502, -15.059], [-1.795, 8.47, -15.163], [-3.112, 3.514, -15.106], [-1.198, 5.61, -15.098], [-3.669, 6.464, -15.094], [-0.61, 2.569, -15.022], [-11.712, 11.64, -14.994], [-4.863, 9.616, -13.409], [-6.708, 12.333, -13.31], [-6.591, 7.356, -13.252], [0.823, 3.14, -13.161], [2.215, 5.596, -13.156], [-9.136, 11.148, -13.056], [-10.676, 11.816, -12.997], [-3.019, 7.017, -13.025], [-2.468, 8.617, -13.003], [-10.06, 13.452, -12.981], [-2.88, 2.881, -12.92], [-1.515, 6.241, -12.84], [-3.449, 9.978, -12.735], [1.647, 4.29, -12.201], [-7.728, 11.661, -12.288], [-0.452, 2.524, -12.051], [-0.243, 6.716, -11.901], [-3.827, 6.882, -11.62], [-7.372, 15.225, -11.572], [-7.258, 10.309, -11.564], [-0.384, 8.106, -11.128], [-7.764, 13.62, -10.711], [-3.879, 10.519, -10.426], [-3.98, 5.733, -10.277], [-7.692, 9.204, -10.189], [-0.13, 2.741, -10.167], [-0.046, 5.237, -10.115], [-9.737, 13.818, -9.218], [-5.888, 13.665, -9.125], [-5.964, 6.005, -8.997], [-5.73, 9.817, -8.979], [-1.994, 5.801, -8.902], [1.894, 5.886, -8.907], [-9.784, 11.791, -7.799], [-2.002, 7.878, -7.673], [-5.905, 11.784, -7.618], [2.055, 3.88, -7.62], [-5.774, 7.884, -7.548], [-2.045, 3.899, -7.487], [-7.824, 7.861, -6.256], [-7.874, 11.768, -6.273], [-0.085, 7.842, -6.2], [-3.87, 7.838, -6.188], [0.079, -0.002, -6.259], [0.027, 3.911, -6.249], [-7.841, 9.802, -4.852], [-7.841, 13.722, -4.852], [-3.921, 5.881, -4.852], [-3.921, 9.802, -4.852], [0.0, 1.96, -4.852], [0.0, 5.881, -4.852], [-5.881, 5.881, -3.465], [-5.881, 9.802, -3.465], [1.96, 5.881, -3.465], [-1.96, 5.881, -3.465], [-9.802, 9.802, -3.465], [1.96, 1.96, -3.465], [-5.881, 7.841, -2.079], [-5.881, 11.762, -2.079], [-1.96, 3.921, -2.079], [-1.96, 7.841, -2.079], [-9.802, 11.762, -2.079], [1.96, 3.921, -2.079], [0.0, 7.841, -0.693], [-3.921, 7.841, -0.693], [0.0, 0.0, -0.693], [0.0, 3.921, -0.693], [-3.921, 11.762, -0.693], [-7.841, 11.762, -0.693], [-3.921, 5.881, 0.693], [-3.921, 9.802, 0.693], [0.0, 1.96, 0.693], [0.0, 5.881, 0.693], [-7.841, 9.802, 0.693], [-7.841, 13.722, 0.693], [1.96, 5.881, 2.079], [-1.96, 5.881, 2.079], [-9.802, 9.802, 2.079], [1.96, 1.96, 2.079], [-5.881, 5.881, 2.079], [-5.881, 9.802, 2.079], [-1.96, 3.921, 3.465], [-1.96, 7.841, 3.465], [-9.802, 11.762, 3.465], [1.96, 3.921, 3.465], [-5.881, 7.841, 3.465], [-5.881, 11.762, 3.465], [0.0, 0.0, 4.852], [0.0, 3.921, 4.852], [-3.921, 11.762, 4.852], [-7.841, 11.762, 4.852], [0.0, 7.841, 4.852], [-3.921, 7.841, 4.852], [-0.003, 1.954, 6.27], [0.002, 5.855, 6.233], [-7.847, 9.814, 6.246], [-7.843, 13.733, 6.279], [-3.915, 5.872, 6.183], [-3.922, 9.828, 6.221], [-5.855, 5.946, 7.543], [-1.985, 5.769, 7.563], [-5.876, 9.892, 7.611], [1.936, 5.85, 7.653], [-9.785, 9.821, 7.679], [1.953, 1.994, 7.696], [-1.993, 7.808, 8.712], [-5.844, 7.934, 8.934], [-9.774, 11.786, 9.076], [-2.021, 3.841, 9.08], [-5.858, 11.806, 9.116], [1.88, 3.947, 9.138], [-3.808, 7.998, 10.174], [-0.215, 7.578, 10.225], [-7.721, 7.922, 10.39], [0.014, 0.051, 10.448], [-7.834, 11.823, 10.549], [-0.116, 3.77, 10.57], [-3.6, 6.729, 11.166], [-3.27, 9.865, 11.506], [-4.726, 5.43, 11.604], [-7.798, 9.828, 11.833], [-0.308, 5.783, 11.834], [-8.02, 13.844, 11.896], [0.167, 1.852, 12.002], [1.385, 6.004, 12.378], [1.925, 1.987, 12.677], [-9.306, 9.692, 12.801], [-6.396, 9.892, 12.899], [-4.047, 4.98, 13.206], [-1.108, 5.754, 13.431], [-2.734, 7.694, 13.565], [-1.57, 1.723, 13.613], [-3.303, 9.204, 13.708], [-7.756, 14.414, 13.6], [2.482, 2.548, 14.285], [1.93, 4.166, 14.267], [-5.587, 13.04, 14.351], [-4.65, 11.588, 14.374], [-6.006, 6.201, 14.411], [-5.975, 10.426, 14.409], [-6.948, 12.006, 14.366], [-4.682, 9.128, 14.525], [-1.937, 6.619, 14.564], [-4.575, 5.304, 14.701], [-1.464, 2.846, 14.738], [-9.153, 10.226, 16.303], [-9.609, 13.38, 16.304], [-3.345, 6.033, 16.381], [-0.838, 5.202, 16.309], [-7.559, 15.25, 16.384], [-1.336, 7.91, 16.409], [-6.611, 9.702, 16.442], [-2.708, 3.136, 16.483], [-7.2, 12.275, 16.466], [1.659, 4.302, 16.488], [-0.361, 2.4, 16.495], [-5.995, 6.688, 16.528], [-4.52, 11.555, 16.534], [-4.167, 8.793, 16.543], [-4.005, 8.73, 18.531], [-5.961, 6.788, 18.525], [-4.56, 11.541, 18.528], [-7.114, 12.371, 18.485], [-6.546, 9.567, 18.57], [-9.047, 10.429, 18.492], [-7.635, 15.185, 18.483], [1.606, 4.264, 18.485], [-9.609, 13.212, 18.471], [-0.319, 2.301, 18.5], [-2.887, 3.16, 18.497], [-1.477, 7.904, 18.53], [-0.911, 5.117, 18.511], [-3.43, 5.957, 18.523], [-4.435, 7.179, 19.515], [-2.478, 9.137, 19.512], [-5.016, 9.977, 19.523], [-7.544, 10.819, 19.512], [-6.969, 8.029, 19.53], [-5.577, 12.794, 19.485], [-8.092, 13.624, 19.473], [1.176, 2.695, 19.487], [-10.04, 11.666, 19.478], [3.134, 4.665, 19.477], [0.607, 5.51, 19.483], [-1.911, 6.345, 19.511], [-1.344, 3.555, 19.484], [-3.876, 4.391, 19.503], [-4.877, 5.623, 20.499], [-2.917, 7.587, 20.502], [-5.445, 8.424, 20.51], [-7.99, 9.265, 20.502], [-3.484, 10.375, 20.501], [-6.014, 11.231, 20.494], [-8.536, 12.083, 20.485], [0.724, 1.149, 20.481], [-6.572, 14.03, 20.472], [2.692, 3.113, 20.478], [0.175, 3.95, 20.478], [-2.344, 4.78, 20.482], [-1.784, 1.986, 20.476], [-0.381, 6.744, 20.485], [-3.493, 10.374, 22.502], [-5.454, 8.418, 22.508], [-7.981, 9.252, 22.504], [-6.577, 14.017, 22.488], [-6.016, 11.216, 22.501], [-8.537, 12.065, 22.491], [0.709, 1.141, 22.499], [-1.797, 1.967, 22.491], [2.674, 3.1, 22.498], [0.159, 3.928, 22.493], [-2.36, 4.77, 22.485], [-4.886, 5.622, 22.497], [-0.395, 6.731, 22.482], [-2.926, 7.58, 22.497], [-3.504, 10.375, 24.509], [-5.464, 8.412, 24.51], [-7.982, 9.242, 24.506], [-6.587, 14.006, 24.496], [-6.023, 11.207, 24.512], [-8.541, 12.053, 24.495], [0.692, 1.126, 24.515], [-1.796, 1.944, 24.508], [2.654, 3.08, 24.512], [0.154, 3.904, 24.508], [-2.369, 4.76, 24.485], [-4.898, 5.62, 24.498], [-0.403, 6.72, 24.479], [-2.939, 7.573, 24.496], [-3.939, 8.81, 25.493], [-5.9, 6.857, 25.496], [-4.504, 11.615, 25.502], [-7.032, 12.451, 25.501], [-6.473, 9.661, 25.501], [-8.982, 10.502, 25.487], [-7.58, 15.238, 25.497], [1.666, 4.32, 25.515], [-9.541, 13.283, 25.496], [-0.29, 2.357, 25.53], [-2.803, 3.19, 25.474], [-1.41, 7.967, 25.466], [-0.843, 5.164, 25.475], [-3.365, 6.01, 25.473], [-4.366, 7.255, 26.47], [-2.419, 9.206, 26.468], [-4.94, 10.042, 26.493], [-7.481, 10.889, 26.494], [-6.907, 8.11, 26.482], [-5.497, 12.858, 26.496], [-8.022, 13.686, 26.48], [1.225, 2.772, 26.533], [-9.982, 11.73, 26.456], [-0.736, 0.793, 26.535], [0.656, 5.561, 26.461], [-1.832, 6.414, 26.456], [-1.287, 3.618, 26.5], [-3.798, 4.434, 26.419]]}}], "notes_on_the_results": {"notes": ["at electron barriers under 0.13 eV the Fermi level is inside r²SCAN's own conduction band, whose electrons may hold the barrier up", "at hole barriers under 0.13 eV the Fermi level is inside r²SCAN's own valence band, whose holes may hold the barrier up", "in all of its cells the two crystals have mixed, so the interface isn't abrupt: the barrier there is that of the mixed layer found, and not of the contact's own crystal and face, and the interface energy includes the heat of that reaction, as far as this thin cell and short search let it go", "the search could add or remove atoms at the chemical potentials given, as if from a reservoir, and the interface energy includes what that gained; had the two crystals been their only source, with pure elements left over, the same cells would give −2.00 J/m², or less if those elements reacted in turn"]}, "run_times": ["structure search with the learned potential PET-MAD, 3 runs (230 to 302 atoms): 1,139 to 1,978 s each on 16 vCPUs (AMD EPYC).", "r²SCAN relaxation in our DFT code (230 atoms): 571 s on 16 vCPUs (AMD EPYC).", "r²SCAN single point in our DFT code (230 atoms): 618 s on 60 vCPUs (AMD EPYC).", "r²SCAN relaxation in our DFT code, 2 runs (271 to 302 atoms): 561 to 643 s each on 60 vCPUs (AMD EPYC).", "r²SCAN single point in our DFT code, 2 runs (271 to 302 atoms): 419 to 586 s each on 60 vCPUs (AMD EPYC)."]}